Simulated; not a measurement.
{"formula": "Ba3CdU2S9", "space_group": "P-3m1", "property": "refractive index and optical absorption", "method": {"name": "r²SCAN+rVV10 by independent particles, moved to HSE06's gap, without excitons, local fields, phonons or spin–orbit coupling", "program": "dft", "known_error": "We have no test on magnets, and in our tests on 54 other crystals with direct gaps over 1.2 eV, it missed the refractive index measured below the gap by 3% on average."}, "notes": ["In a magnet one shift for all transitions is crude, and those within an ion's own shell, which colour many such crystals, are missing. With uranium, spin–orbit coupling could lower the edge by anything from almost nothing to about 1.2 eV, and no value from this spectrum is corrected for that. If p, d or f levels of uranium form a band edge, spin–orbit coupling mixes them, which can brighten a weak or forbidden transition, though not one that parity forbids, and can shrink the spread between polarisations. r²SCAN+rVV10 misplaces the f levels of uranium, so the transitions from or to them are unreliable.", "Spin–orbit coupling, which is left out, splits a partly filled f shell, and may change the gap and this spectrum markedly.", "The onsets share the error of HSE06's gap. We have no test on such magnets, and in our tests on four magnetic dioxides of actinides HSE06 missed the measured gap by 0.3 eV on average.", "The remaining notes are on the crystal's structure and ground state.", "A partly filled 5f shell has several states in r²SCAN, and a calculation can end in one that is up to 0.1 eV per atom above the lowest, with another gap and another ranking of the magnetic orders.", "The ground state's moments on uranium are the spins alone, without the orbital moments that spin–orbit coupling brings. The real moments on uranium, and their order, may be quite different, or they may vanish.", "r²SCAN puts the filled 5f levels of uranium too high and the empty ones too low, so the real gap may be much wider than r²SCAN's.", "With spin–orbit coupling a gap in r²SCAN+rVV10 is usually too narrow, so it needn't be nearer the real one than the gap without.", "r²SCAN+rVV10 can choose the wrong magnetic order, or give one to a crystal that really has none."], "caution": "Some of these results are doubtful; see the notes after them.", "structure": {"cell": {"a": 7.249, "c": 8.949}, "sites": [["Ba", "1a", 0, 0, 0], ["Ba", "2d", "1/3", "2/3", 0.3487], ["Cd", "1b", 0, 0, 0.5], ["U", "2d", "1/3", "2/3", 0.8259], ["S", "3e", 0.5, 0, 0], ["S", "6i", 0.1669, 0.8331, 0.6693]], "relaxed_in": "r²SCAN+rVV10", "starting_structure": "a calculated one from the Alexandria database"}, "values": {"refractive_index_at_long_wavelengths": 2.55, "electronic_permittivity": 6.49, "refractive_index_at_589_nm": 2.89, "refractive_index_at_589_nm_by_polarisation": {"across c": 2.92, "along c": 2.83}, "birefringence_at_long_wavelengths": 0.011, "birefringence_at_589_nm": 0.092, "abbe_number": null, "onset_of_direct_absorption_at_1_per_μm_eV": 2.26, "onset_above_band_gap_eV": 0.29, "onset_of_direct_absorption_at_10_per_μm_eV": 2.61, "direct_absorption_at_589_nm_per_μm": 0.066, "efficiency_of_an_ideal_solar_cell_0.5_μm_thick_by_direct_absorption_percent": 15.1}, "ground_state": {"method": "r²SCAN+rVV10", "program": "dft", "energy_above_hull_meV_per_atom": 29, "magnetic_order": "antiferromagnetic"}, "notes_on_the_results": {"notes": ["Every transition is moved up by 0.85 eV, which makes the least direct gap 2.02 eV, as in HSE06. The band gap in HSE06 is 1.97 eV, and without phonons nothing is absorbed between the two.", "The transition across r²SCAN+rVV10's least direct gap, at Γ, is forbidden or nearly so: its Kane energy 2|p|²/m is under 0.01 eV. The first transition at that point whose mean Kane energy is 1 eV or more lies 2.62 eV higher.", "Some polarisation reaches 1 per μm at 2.25 eV, and at 2.50 eV all of them do, a spread of 0.25 eV. By axis, it is first reached at 2.25 eV across c and 2.50 eV along c.", "Up to 9 eV, the mean ε₂, smoothed by 0.1 eV, has peaks of 5.4 at 4.4 eV, 8.3 at 6.0 eV and 5.7 at 8.5 eV.", "Light of 589 nm lies above the direct gap, so the index there is the real part of a complex one, which we haven't tested and which can change fast with the wavelength. The mean index rises by 0.3817 from 656 to 486 nm, for an Abbe number of 5.0, which doesn't count, since the crystal absorbs at or near those wavelengths.", "Sunlight (AM1.5G) offers 15.3 mA/cm² above the band gap of 1.97 eV, of which a film 500 nm thick on a mirror, with no reflection at its front, absorbs 9.9. With only the radiative loss of a perfect absorber with that gap, a film's efficiency would be 15.1%."]}, "run_times": {"this_property": ["HSE06 single point with band energies, 2 runs (15 atoms, 18 k-points, bands at 2 k-points, spin-polarised): 3.6 to 4.2 min each on 16 vCPUs (Intel Xeon).", "PBEsol+U single point, 2 runs (15 atoms, 9 k-points, spin-polarised): 17 to 19 s each on 4 vCPUs (Intel Xeon).", "PBEsol+U search for the lowest filling of the orbitals (15 atoms, 9 k-points, spin-polarised, light settings): 15 s on 4 vCPUs (Intel Xeon).", "r²SCAN+rVV10 single point with independent-particle optics, 2 runs (15 atoms, 5×5×5 k-mesh, spin-polarised): 72 s (1 k-point for the optics, 63 empty bands) and 16 min (112 empty bands, k·p interpolation between the k-points) on 16 vCPUs (Intel Xeon).", "Together these used 6.6 vCPU-hours."]}}